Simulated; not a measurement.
{"series": "Guests making the same hops into vacancies of amorphous Ru₈₀P₂₀, in which only the guest changes", "guest": "Pt", "host": "amorphous Ru₈₀P₂₀", "what": "One Pt atom on a site of Ru, hopping into a vacancy of that site's element beside it. A real glass needn't diffuse by vacancies, which can close up, above all when it's warm.", "method": "Plane-wave PAW DFT in our DFT code, in neutral cells at the host's own lattice, with a Gaussian smearing of 0.1 eV and no vibrational terms. r²SCAN relaxed the atoms to about 0.025 eV/Å, and ran climbing-image elastic bands to 0.06, at the one k-point (¼, ¼, ¼) and without the program's default test that a top has only one unstable direction. Its energies are single points with a search for lower electronic states, on a shifted 2×2×2 mesh, with a smooth cutoff centred on 570 eV, and are extrapolated to no smearing. PBEsol and RPBE have the same structures, scaled to the host's volume in that functional, with no relaxation or search of their own, so a very low barrier can come out negative. They start from r²SCAN's state, or for a foreign guest from V to Ni afresh, with a moment on it.", "search": "The learned potential PET-MAD-S 1.6 tried 96 random vacancies, each with up to three of its nearest like atoms. 89 stayed open at both ends of a hop with a barrier, and each took its easiest such hop. r²SCAN ran 12 of them for the host's own atom, and these are among those that it confirmed. So they aren't a fair sample of all its sites, and probably favour that atom over a guest. A guest starts from that atom's band. The potential also relaxed three bowed paths for it, and r²SCAN ran the lowest that went another way, if that was about as low. Other neighbours' hops, and the vacancy's way back round the guest, weren't tried.", "definitions": "The substitution energy is that of exchanging a host atom for the guest, with both elements as reservoirs. It and the binding count from any lower state to which the host relaxed once its atom was put back (host_settled_by_eV). A vacancy's formation energy is against its own element too. The binding is positive where the guest makes the vacancy cheaper to form. The barrier is the path's top over its start. The activation over the host's own atom is the guest's barrier, less that atom's on the same hop and less the binding. An element's reference is its crystal, relaxed in each functional: face-centred cubic Pt; hexagonal close-packed Ru. A rate is (kT/h) exp(−barrier/kT), with that prefactor assumed, for a guest that is already at the start. It ignores the hop back, and so is no rate of diffusion. Neighbours lie within 0.45 Å of the sum of the two covalent radii. Charges and volumes are Bader's, and are null where the program warned of unstable basins at or beside the guest, and for Be, whose charges proved erratic. Moments are Hirshfeld's, and in a host that is otherwise no magnet a small one on the cell alone may be an artefact. atoms_near lists those within 3.6 Å of the guest, by their x, y and z from it in Å. band is at the one k-point, and gives each image's distance of the guest from its start in Å, and its energy in eV. Of the other bands, an unfinished one was usually stopped as too high, so its top is no saddle, and one to no well ends under 0.05 eV below its top. band's_warnings are the program's own codes. estimated_change_at_a_relaxed_volume_eV comes from the pressures and the bulk modulus, and isn't included in any value.", "lab_check": "This missed its check. In 16 cases in Pd–Cu–Si and Fe–Ni–B glasses, changes between guests in the main method's mean activation over the host's own atom were set against those in measured activation energies of diffusion (as tabulated by Faupel et al., Rev. Mod. Phys., 2003). They were off by a mean of 0.92 eV, or 105% of their measured size, and 20 of the 45 over 0.3 eV had the right sign. No barrier, binding, substitution energy or vacancy's energy was checked by itself.", "known_errors": "Sites differ, and one guest's barriers in one host scatter by a median 60% of their mean. A missed path leaves a barrier too high. Twice as many bowed paths from another seed moved 48 barriers by a mean of 0.000 eV (0.0% of their mean size). Going from the one k-point to the mesh moved 1309 barriers of voids and vacancies by a mean of 0.05 eV (5% of their mean size), and a 3×3×3 mesh then moved 16 voids' barriers by a mean of 0.02 eV (1% of their mean size). VASP's r²SCAN, on the same structures, differed from 23 barriers by a mean of 0.005 eV (0.5% of their mean size). The test of a top's order left 13 voids' barriers unchanged, 12 of them in metallic glasses. Three more, in trial cells of nitrides, gave no comparison, as the repeat found a lower start. No larger cell was tried.", "the_host": {"cells": "3 periodic cells with no surface, chosen from four or five for a low energy and no strong Bragg peak, though so small a cell can be partly ordered or demixed. Learned potentials quenched them from the melt (NEP89, under 1 GPa, at about 2 and 40 K/ps). The learned PET-MAD-S 1.6 annealed each briefly and kept whichever of 500 or more local disturbances, swaps of unlike atoms among them, lowered it, and r²SCAN relaxed it to about zero stress. Such a glass can still settle further, and a deposited film can be more porous, less pure or crystalline.", "atoms_in_a_cell": {"P": 20, "Ru": 80}, "in_r²SCAN_without_spin": {"density_g_cm3": 10.66, "one_cell's_rough_bulk_modulus_GPa": 290, "states_at_the_Fermi_level_per_eV_and_atom": 0.82, "mean_Bader_charges_e": {"P": -0.18, "Ru": 0.04}}}, "over_the_hops": {"on_Ru_sites": {"substitution_energy_eV": {"count": 4, "mean": {"r²SCAN": -0.18, "PBEsol": -0.17, "RPBE": -0.15}, "r²SCAN's_range": [-0.2, -0.16], "r²SCAN's_standard_error": 0.01, "methods'_agreement_beyond_0.05_eV": {"on_each_member's_sign": {"agree": 4, "disagree": 0}, "on_each_pair's_order": {"agree": 0, "disagree": 0, "too_close_to_tell": 6}}}, "binding_to_the_vacancy_eV": {"count": 4, "mean": {"r²SCAN": 0.24, "RPBE": 0.24}, "r²SCAN's_range": [0.08, 0.34], "r²SCAN's_standard_error": 0.06, "methods'_agreement_beyond_0.05_eV": {"on_each_member's_sign": {"agree": 4, "disagree": 0}, "on_each_pair's_order": {"agree": 5, "disagree": 0, "too_close_to_tell": 1}}}, "barrier_eV": {"count": 4, "mean": {"r²SCAN": 1.0, "PBEsol": 0.97, "RPBE": 0.93}, "r²SCAN's_range": [0.39, 1.76], "r²SCAN's_standard_error": 0.28, "methods'_agreement_beyond_0.05_eV": {"on_each_member's_sign": {"agree": 4, "disagree": 0}, "on_each_pair's_order": {"agree": 5, "disagree": 0, "too_close_to_tell": 1}}}, "activation_over_the_host's_own_atom_eV": {"count": 4, "mean": {"r²SCAN": -0.22, "PBEsol": -0.24, "RPBE": -0.22}, "r²SCAN's_range": [-0.43, -0.01], "r²SCAN's_standard_error": 0.09, "methods'_agreement_beyond_0.05_eV": {"on_each_member's_sign": {"agree": 3, "disagree": 0, "too_close_to_tell": 1}, "on_each_pair's_order": {"agree": 6, "disagree": 0}}}}}, "hops": [{"hop": 1, "cell": 1, "between_sites_of": "Ru", "end_over_start_eV": {"r²SCAN": 0.31, "PBEsol": 0.28, "RPBE": 0.26}, "substitution_energy_eV": {"r²SCAN": -0.17, "PBEsol": -0.14, "RPBE": -0.14}, "binding_to_the_vacancy_eV": {"r²SCAN": 0.34, "PBEsol": 0.35, "RPBE": 0.33}, "activation_over_the_host's_own_atom_eV": {"PBEsol": -0.36, "RPBE": -0.28}, "barrier_of_the_host's_own_atom_eV": {"PBEsol": 1.78, "RPBE": 1.57}, "vacancy's_formation_energy_with_no_guest_eV": {"r²SCAN": 1.56, "PBEsol": 1.79, "RPBE": 1.5}, "log10_of_the_hop's_rate_per_s": {"100 °C": {"r²SCAN": -10.9, "PBEsol": -11.2, "RPBE": -9.0, "spread": 2.2}, "400 °C": {"r²SCAN": 0.0, "PBEsol": -0.2, "RPBE": 1.0, "spread": 1.2}}, "in_r²SCAN": {"with_no_vacancy": {"distance_from_the_site_Å": 0.1, "neighbours": {"P": {"count": 1, "shortest_Å": 2.35, "mean_Å": 2.35}, "Ru": {"count": 11, "shortest_Å": 2.64, "mean_Å": 2.81}}, "charge_e": -0.53, "volume_Å³": 16.5, "moment_μB": 0.0}, "at_the_start": {"neighbours": {"P": {"count": 1, "shortest_Å": 2.36, "mean_Å": 2.36}, "Ru": {"count": 10, "shortest_Å": 2.59, "mean_Å": 2.81}}, "charge_e": -0.53, "volume_Å³": 17.7, "moment_μB": 0.0, "atoms_near": "P 0.60 -1.59 -1.64; Ru -1.03 1.91 -1.42; Ru 1.80 -1.87 0.54; Ru 1.24 0.30 2.33; Ru -1.85 1.61 1.03; Ru -0.71 -2.44 1.05; Ru -1.48 -0.64 -2.28; Ru 2.80 0.69 0.06; Ru -2.74 -0.94 0.27; Ru 1.39 1.55 -2.04; Ru -1.49 -0.26 2.89; P -0.20 2.00 2.76; Ru 2.77 -0.90 -2.06"}, "at_the_top": {"neighbours": {"P": {"count": 2, "shortest_Å": 2.33, "mean_Å": 2.55}, "Ru": {"count": 6, "shortest_Å": 2.49, "mean_Å": 2.65}}, "charge_e": -0.42, "volume_Å³": 17.5, "moment_μB": 0.0, "atoms_near": "P 0.14 -1.72 -1.56; Ru -1.59 0.76 -1.75; Ru 0.77 -0.86 2.26; Ru 2.53 -0.44 -0.14; Ru -2.47 0.44 0.73; Ru 1.14 0.46 -2.32; P -0.71 0.84 2.55; Ru 1.25 -2.78 0.22; P 0.76 3.23 0.32; Ru 2.51 1.21 1.98; Ru -1.70 3.03 -0.02; Ru 2.67 2.23 -0.47; Ru -2.00 -1.35 2.66"}, "moving_most_across_the_top": "the guest", "at_the_end": {"neighbours": {"P": {"count": 2, "shortest_Å": 2.44, "mean_Å": 2.52}, "Ru": {"count": 10, "shortest_Å": 2.63, "mean_Å": 2.8}}, "charge_e": -0.51, "volume_Å³": 17.5, "moment_μB": 0.0}, "jump_Å": 2.37, "neighbours_left_behind": 6, "other_atoms_that_moved_over_1_Å": [], "band": [[0.0, 0.0], [0.2, 0.11], [0.8, 1.06], [1.3, 1.69], [1.9, 1.05], [2.3, 0.56], [2.4, 0.44], [2.4, 0.39], [2.4, 0.28]], "moved_with_spin": false, "rise_in_the_cell's_pressure_from_start_to_top_GPa": 0.6, "estimated_change_at_a_relaxed_volume_eV": {"barrier": 0.0}}}, {"hop": 2, "cell": 1, "between_sites_of": "Ru", "barrier_eV": {"r²SCAN": 0.39, "PBEsol": 0.34, "RPBE": 0.34}, "end_over_start_eV": {"r²SCAN": 0.16, "PBEsol": 0.11, "RPBE": 0.11}, "substitution_energy_eV": {"r²SCAN": -0.2, "PBEsol": -0.2, "RPBE": -0.17}, "binding_to_the_vacancy_eV": {"r²SCAN": 0.26, "PBEsol": 0.28, "RPBE": 0.26}, "activation_over_the_host's_own_atom_eV": {"r²SCAN": -0.43, "PBEsol": -0.44, "RPBE": -0.41}, "barrier_of_the_host's_own_atom_eV": {"r²SCAN": 0.57, "PBEsol": 0.5, "RPBE": 0.5}, "vacancy's_formation_energy_with_no_guest_eV": {"r²SCAN": 1.53, "PBEsol": 1.74, "RPBE": 1.46}, "log10_of_the_hop's_rate_per_s": {"100 °C": {"r²SCAN": 7.6, "PBEsol": 8.3, "RPBE": 8.2, "spread": 0.7}, "400 °C": {"r²SCAN": 10.2, "PBEsol": 10.6, "RPBE": 10.6, "spread": 0.4}}, "in_r²SCAN": {"with_no_vacancy": {"distance_from_the_site_Å": 0.0, "neighbours": {"Ru": {"count": 11, "shortest_Å": 2.55, "mean_Å": 2.74}}, "charge_e": -0.53, "volume_Å³": 16.7, "moment_μB": 0.0}, "at_the_start": {"neighbours": {"Ru": {"count": 10, "shortest_Å": 2.65, "mean_Å": 2.79}}, "charge_e": -0.45, "volume_Å³": 18.9, "moment_μB": 0.0, "cell's_moment_μB": 0.9}, "at_the_top": {"neighbours": {"P": {"count": 1, "shortest_Å": 2.51, "mean_Å": 2.51}, "Ru": {"count": 8, "shortest_Å": 2.69, "mean_Å": 2.86}}, "charge_e": -0.39, "volume_Å³": 19.4, "moment_μB": 0.0, "cell's_moment_μB": 0.7}, "moving_most_across_the_top": "the guest", "at_the_end": {"neighbours": {"P": {"count": 1, "shortest_Å": 2.45, "mean_Å": 2.45}, "Ru": {"count": 10, "shortest_Å": 2.7, "mean_Å": 2.9}}, "charge_e": -0.42, "volume_Å³": 19.0, "moment_μB": 0.1, "cell's_moment_μB": 0.6}, "jump_Å": 1.96, "neighbours_left_behind": 6, "other_atoms_that_moved_over_1_Å": [], "band": [[0.0, 0.0], [0.2, 0.06], [0.6, 0.21], [1.1, 0.33], [1.4], [1.8, 0.13], [2.0, 0.08]], "moved_with_spin": false, "rise_in_the_cell's_pressure_from_start_to_top_GPa": -0.62, "estimated_change_at_a_relaxed_volume_eV": {"barrier": -0.02}}}, {"hop": 3, "cell": 2, "between_sites_of": "Ru", "barrier_eV": {"r²SCAN": 0.95, "PBEsol": 0.9, "RPBE": 0.87}, "end_over_start_eV": {"r²SCAN": 0.09, "PBEsol": 0.14, "RPBE": 0.12}, "substitution_energy_eV": {"r²SCAN": -0.18, "PBEsol": -0.17, "RPBE": -0.17}, "binding_to_the_vacancy_eV": {"r²SCAN": 0.28, "PBEsol": 0.27, "RPBE": 0.26}, "activation_over_the_host's_own_atom_eV": {"r²SCAN": -0.01, "PBEsol": -0.02, "RPBE": -0.02}, "barrier_of_the_host's_own_atom_eV": {"r²SCAN": 0.67, "PBEsol": 0.65, "RPBE": 0.62}, "vacancy's_formation_energy_with_no_guest_eV": {"r²SCAN": 1.16, "PBEsol": 1.36, "RPBE": 1.12}, "log10_of_the_hop's_rate_per_s": {"100 °C": {"r²SCAN": 0.1, "PBEsol": 0.7, "RPBE": 1.2, "spread": 1.1}, "400 °C": {"r²SCAN": 6.1, "PBEsol": 6.4, "RPBE": 6.7, "spread": 0.6}}, "in_r²SCAN": {"with_no_vacancy": {"distance_from_the_site_Å": 0.1, "neighbours": {"P": {"count": 1, "shortest_Å": 2.3, "mean_Å": 2.3}, "Ru": {"count": 11, "shortest_Å": 2.68, "mean_Å": 2.86}}, "charge_e": -0.48, "volume_Å³": 17.0, "moment_μB": 0.0}, "at_the_start": {"neighbours": {"P": {"count": 1, "shortest_Å": 2.31, "mean_Å": 2.31}, "Ru": {"count": 8, "shortest_Å": 2.63, "mean_Å": 2.79}}, "charge_e": -0.47, "volume_Å³": 18.2, "moment_μB": 0.0, "atoms_near": "P 0.65 2.20 0.24; Ru 2.58 -0.01 0.47; Ru -1.69 -1.69 1.24; Ru -0.28 -2.47 -1.09; Ru 1.12 -2.02 1.44; Ru -1.14 -0.41 -2.47; Ru -2.39 1.16 -0.73; Ru 0.79 1.46 2.45; P -2.64 -1.23 -0.83; Ru -0.51 2.04 -2.22; Ru -1.35 2.78 1.23; Ru 2.06 2.31 -1.45; Ru -0.78 -0.61 3.34; Ru -3.06 0.74 1.74"}, "at_the_top": {"neighbours": {"P": {"count": 2, "shortest_Å": 2.31, "mean_Å": 2.53}, "Ru": {"count": 8, "shortest_Å": 2.49, "mean_Å": 2.77}}, "charge_e": -0.44, "volume_Å³": 17.7, "moment_μB": 0.0, "atoms_near": "P -0.47 2.02 1.03; Ru 1.91 0.41 1.55; Ru -1.99 -0.26 -1.64; Ru -1.54 -2.22 0.17; P -0.06 -1.55 -2.26; Ru 0.53 0.77 -2.60; Ru 1.23 2.57 -0.33; Ru 0.32 -1.80 2.22; Ru 2.70 0.57 -1.00; Ru -1.30 2.29 -1.35; P 1.03 -3.09 0.39; Ru -3.11 1.35 0.23; P -3.46 -0.96 0.12"}, "moving_most_across_the_top": "the guest", "at_the_end": {"neighbours": {"P": {"count": 2, "shortest_Å": 2.32, "mean_Å": 2.34}, "Ru": {"count": 8, "shortest_Å": 2.56, "mean_Å": 2.79}}, "charge_e": -0.53, "volume_Å³": 17.5, "moment_μB": 0.0}, "jump_Å": 2.34, "neighbours_left_behind": 5, "other_atoms_that_moved_over_1_Å": [], "band": [[0.0, 0.0], [0.4, 0.2], [0.8, 0.64], [1.2, 0.97], [1.6, 0.81], [2.0, 0.4], [2.3, 0.11], [2.3, 0.06]], "moved_with_spin": false, "rise_in_the_cell's_pressure_from_start_to_top_GPa": 0.21, "estimated_change_at_a_relaxed_volume_eV": {"barrier": 0.01}}}, {"hop": 4, "cell": 3, "between_sites_of": "Ru", "barrier_eV": {"r²SCAN": 0.9, "PBEsol": 0.84, "RPBE": 0.87}, "end_over_start_eV": {"r²SCAN": -0.29, "PBEsol": -0.52, "RPBE": -0.36}, "substitution_energy_eV": {"r²SCAN": -0.16, "PBEsol": -0.17, "RPBE": -0.12}, "binding_to_the_vacancy_eV": {"r²SCAN": 0.08, "PBEsol": 0.08, "RPBE": 0.09}, "activation_over_the_host's_own_atom_eV": {"r²SCAN": -0.18, "PBEsol": -0.16, "RPBE": -0.19}, "barrier_of_the_host's_own_atom_eV": {"r²SCAN": 1.0, "PBEsol": 0.92, "RPBE": 0.97}, "vacancy's_formation_energy_with_no_guest_eV": {"r²SCAN": 1.51, "PBEsol": 1.84, "RPBE": 1.46}, "log10_of_the_hop's_rate_per_s": {"100 °C": {"r²SCAN": 0.7, "PBEsol": 1.5, "RPBE": 1.1, "spread": 0.8}, "400 °C": {"r²SCAN": 6.4, "PBEsol": 6.9, "RPBE": 6.6, "spread": 0.5}}, "in_r²SCAN": {"with_no_vacancy": {"distance_from_the_site_Å": 0.1, "neighbours": {"P": {"count": 1, "shortest_Å": 2.32, "mean_Å": 2.32}, "Ru": {"count": 9, "shortest_Å": 2.56, "mean_Å": 2.69}}, "charge_e": -0.5, "volume_Å³": 16.0, "moment_μB": 0.0}, "at_the_start": {"neighbours": {"P": {"count": 1, "shortest_Å": 2.29, "mean_Å": 2.29}, "Ru": {"count": 9, "shortest_Å": 2.58, "mean_Å": 2.77}}, "charge_e": -0.49, "volume_Å³": 17.3, "moment_μB": 0.0, "atoms_near": "P 1.26 -1.08 1.58; Ru -1.31 2.19 -0.39; Ru -1.07 -0.96 -2.17; Ru 1.00 -2.25 -0.98; Ru -1.13 -0.59 2.37; Ru 1.53 2.23 -0.25; Ru 2.40 0.14 -1.40; Ru 0.18 1.33 -2.44; Ru 1.25 1.23 2.35; P -2.75 0.46 -1.40; Ru -3.03 0.34 0.82; Ru -1.50 2.00 2.22; Ru -0.01 -2.98 1.73; Ru 3.21 -1.60 0.30"}, "at_the_top": {"neighbours": {"P": {"count": 2, "shortest_Å": 2.42, "mean_Å": 2.45}, "Ru": {"count": 6, "shortest_Å": 2.55, "mean_Å": 2.67}}, "charge_e": -0.36, "volume_Å³": 17.7, "moment_μB": 0.0, "atoms_near": "P 1.94 -0.02 1.44; P -1.71 1.12 -1.42; Ru -0.28 0.33 2.51; Ru 1.95 -1.34 -1.12; Ru -0.19 -0.37 -2.59; Ru -2.30 1.19 0.81; Ru -0.39 2.69 -0.33; Ru 0.88 -2.06 1.66; Ru 1.08 1.99 -2.46; Ru -1.65 -2.59 -1.68; Ru -2.57 -0.92 2.20; Ru -1.66 -3.04 0.95"}, "moving_most_across_the_top": "the guest", "at_the_end": {"neighbours": {"Ru": {"count": 10, "shortest_Å": 2.58, "mean_Å": 2.72}}, "charge_e": -0.43, "volume_Å³": 16.6, "moment_μB": 0.0}, "jump_Å": 2.4, "neighbours_left_behind": 6, "other_atoms_that_moved_over_1_Å": [], "band": [[0.0, 0.0], [0.0, 0.0], [0.1, 0.17], [0.5, 0.6], [1.1, 0.86], [1.8, 0.74], [2.3, 0.23], [2.3, -0.04], [2.4, -0.24], [2.4, -0.24], [2.4, -0.3]], "moved_with_spin": false, "rise_in_the_cell's_pressure_from_start_to_top_GPa": -0.27, "estimated_change_at_a_relaxed_volume_eV": {"barrier": -0.01}}}], "run_times": ["r²SCAN relaxations and elastic bands in our DFT code, for a hop into a vacancy, 4 runs (99 atoms): 25 to 40 s each on one H200.", "searches for lower electronic states, and single points in r²SCAN, PBEsol and RPBE, in our DFT code, 7 runs (99 to 100 atoms): 1,091 to 5,355 s each on 16 vCPUs (AMD EPYC, Intel Xeon).", "a search for paths on the learned potential PET-MAD-S 1.6, 4 runs (99 atoms): 311 to 620 s each on 4 vCPUs (AMD EPYC, Intel Xeon).", "r²SCAN relaxations and elastic bands in our DFT code, for a hop into a vacancy, 4 runs (99 atoms): 28 to 35 s each on one H100.", "searches for lower electronic states, and single points in r²SCAN, PBEsol and RPBE, in our DFT code, 8 runs (99 to 100 atoms): 37 to 141 s each on one H100.", "r²SCAN relaxations in our DFT code, of a guest on the host's site, 4 runs (100 atoms): 128 to 221 s each on 8 vCPUs (AMD EPYC, AMD EPYC 9755, Intel Xeon).", "r²SCAN relaxation of an element's crystal in our DFT code, 2 runs (1 to 2 atoms): 10 to 26 s each on 8 vCPUs (AMD EPYC).", "PBEsol relaxation of an element's crystal in our DFT code, 2 runs (1 to 2 atoms): 7 to 16 s each on 8 vCPUs (AMD EPYC, Intel Xeon).", "RPBE relaxation of an element's crystal in our DFT code, 2 runs (1 to 2 atoms): 7 to 23 s each on 8 vCPUs (AMD EPYC)."]}